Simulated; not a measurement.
{"formula": "Fr2ThF6", "space_group": "P-62m", "property": "spin–orbit splittings at the band edges", "method": {"name": "r²SCAN with spin–orbit coupling", "program": "dft", "known_error": "In our tests on 11 semiconductors with no atom heavier than tellurium, r²SCAN's split-off energies were typically 5% under the measured ones (in Carrier and Wei, arXiv:cond-mat/0403409), while its gaps are usually too narrow, and its spin splittings have had only one test against measurement (Sakano et al., arXiv:1205.3005)."}, "notes": ["The bands, and so the gap, were made self-consistent with spin–orbit coupling, with no atom moved.", "Coordinates of k are in the reciprocal axes of the conventional cell.", "The remaining notes are on the crystal's structure and ground state.", "Nearly all the compounds of Fr from which the hull is built are copies of like elements' compounds, so a missing competing phase is likelier than usual.", "The gap of a halide in r²SCAN is typically 25 to 35% too narrow, by our tests."], "structure": {"cell": {"a": 7.355, "c": 3.897}, "sites": [["Fr", "2c", "1/3", "2/3", 0], ["Th", "1b", 0, 0, 0.5], ["F", "3f", 0.205, 0, 0], ["F", "3g", 0.6898, 0, 0.5]], "relaxed_in": "r²SCAN", "starting_structure": "a guess, made by putting other elements into another crystal's structure, with its cell estimated from like compounds, by learned potentials and a fit to DFT's volumes"}, "values": {"r²SCAN_gap_without_the_coupling_eV": 6.74, "r²SCAN_gap_with_the_coupling_eV": 6.63, "valence_top_at": "near k = (0.46, 0, 0.17)", "conduction_bottom_at": "Γ", "valence_spin_splitting_meV": 49, "conduction_spin_splitting_meV": 0, "conduction_spin_splitting_coefficient_α_eV_Å": "under 0.05"}, "ground_state": {"method": "r²SCAN", "program": "dft", "energy_above_hull_meV_per_atom": 0, "magnetic_order": "none"}, "notes_on_the_results": {"notes": ["Without the coupling, neither edge is a threefold level that lies clear of the other bands, so no split-off energy is given.", "Spins at the valence edge: the band's two branches lie 49 meV apart. The edge is a valley away from the k-points at which time reversal makes them meet, so it has no linear coefficient. Of such points the band comes nearest to the edge at M, 21 meV lower, near which its branches part by 2αk, with α of 0.12 eV Å along [0 0 1], 0.09 along [2 1 0], and next to nothing at right angles to both.", "Spins at the conduction edge: the band's two branches lie within 1 meV of each other. Near Γ they have no splitting that is linear in k, or one with a coefficient under 0.05 eV Å."]}, "run_times": {"this_property": ["r²SCAN+SOC single point with band energies (9 atoms, 54 k-points, with a search for the band edges over many further k-points): 48 s on 16 vCPUs (AMD EPYC)."]}}